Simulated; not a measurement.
{"material": "amorphous Si₇₆Al₁₆B₈ oxide", "family": "silicate glasses and oxynitrides", "design": {"base": "Si", "second": "Al", "second_percent": 16, "third": "B", "third_percent": 8, "fourth": null, "fourth_percent": 0, "nitrogen": 0}, "nominal_atomic_percent": {"Al": 5.56, "B": 2.78, "O": 65.28, "Si": 26.39}, "method": "One cell of this glass, which learned potentials quenched from the melt and DFT then relaxed. One cell's values scatter about the glass's. Springs kept the hot anions from pairing. So fast a quench leaves more disorder than a real glass has, and the composition may really crystallise or unmix. VASP then calculated the cells in r²SCAN+rVV10 at one k-point, without spin. A cell counts as relaxed if no force is over 0.15 eV/Å. A learned potential proposes how the ions follow a strain or a field, and directions in which it slides are pinned. That can leave one cell's modulus a fifth too high. The moduli are Voigt's averages, an upper bound. Neighbours are counted within 1.32 times the cation's usual distance to its three nearest anions, and their means are over the cations. The mean bond length averages each kind of bond's median. The formation energy is from the elements' crystals and molecules, whose runs had their own cutoff and k-meshes, with no correction. The electrons' responses are plain r²SCAN's. The spectrum is of independent electrons on a finer mesh, with the empty bands raised by HSE06's shift. Tauc's line is fitted where α is 30,000 to 200,000 per cm, and no gap is given where it ends well below the cells' lowest transitions. The index is at 633 nm, from ε∞ in a finite field, with that spectrum's dispersion.", "check_against_measurements": {"summary": "Against measurements on dense films and bulk glasses of oxides and oxynitrides, this method's mean error, and its root-mean-square error in a change, were: density 1% low and 5% (45 cases); Young's modulus 18% low and 21% (29 cases); index 1% high and 3% (34 cases); dielectric constant κ 3% low and 37% (76 cases); Tauc gap 13% low and 23% (31 cases, and 1 with no value). Over amorphous materials of all sorts, they were 1% high and 2% for 50 bond lengths, and 1% high and 13% for 53 coordination numbers. No formation energy or thermal conductivity was compared.", "properties": {"density": {"bar": "met", "least_change_taken_as_resolved": "12%"}, "Young's modulus": {"bar": "missed, with an error in a change of 21% (23% among films), against a bar of 11% and 64% for predicting no change", "least_change_taken_as_resolved": "26%"}, "refractive index": {"bar": "missed, with an error in a change of 4.1% among films, against a bar of 3.5% and 19% for predicting no change", "least_change_taken_as_resolved": "7%"}, "dielectric constant κ": {"bar": "missed, with an error in a change of 37% (45% among films), against a bar of 15% and 90% for predicting no change", "least_change_taken_as_resolved": "57%"}, "Tauc gap": {"bar": "missed, with an error in a change of 23%, against a bar of 9% and 39% for predicting no change", "least_change_taken_as_resolved": "26%"}, "mean bond length": {"bar": "missed, with an error in a change of 2.7% among films, against a bar of 2% and 22% for predicting no change", "least_change_taken_as_resolved": "4%"}, "mean coordination number": {"bar": "missed, with an error in a change of 13% (15% among films), against a bar of 10% and 69% for predicting no change", "least_change_taken_as_resolved": "17%"}}}, "atoms_in_the_cell": {"Al": 5, "B": 3, "O": 64, "Si": 26}, "density_g_per_cm3": 2.233, "youngs_modulus_gpa": 69.336, "mean_coordination": 3.912, "mean_bond_length_angstrom": 1.623, "formation_energy_ev_per_atom": -2.937, "static_dielectric_constant": 3.947, "refractive_index": 1.476, "tauc_gap_ev": 7.28, "bulk_modulus_gpa": 44.38, "shear_modulus_gpa": 27.967, "electronic_dielectric_constant": 2.156, "hse06_gap_between_levels_at_gamma_ev": 6.473, "failures": [], "structure_from_the_learned_potential": {"cubic_cell_side_angstrom": 11.277, "positions_angstrom": {"Al": [[8.734, 5.545, 9.515], [2.229, 5.929, 0.855], [10.665, 11.042, 6.444], [10.872, 2.228, 4.033], [8.56, 4.02, 0.399]], "B": [[5.504, 1.069, 2.739], [1.124, 2.788, 8.718], [4.304, 8.837, 1.8]], "O": [[1.562, 4.304, 0.79], [2.27, 5.444, 4.817], [1.016, 11.148, 7.161], [3.256, 8.704, 9.107], [11.22, 6.367, 4.339], [7.795, 10.037, 9.098], [2.069, 3.327, 9.569], [10.075, 7.548, 6.982], [2.549, 1.287, 5.372], [11.123, 2.527, 9.131], [9.182, 2.2, 3.688], [7.821, 3.917, 9.965], [9.103, 5.076, 3.605], [9.447, 0.112, 7.606], [5.624, 8.304, 4.411], [7.906, 7.862, 0.535], [1.932, 6.976, 10.816], [6.439, 11.115, 7.225], [10.183, 9.716, 5.479], [4.545, 6.544, 8.995], [9.167, 1.001, 10.077], [0.529, 5.507, 6.723], [4.055, 9.665, 2.849], [10.535, 8.0, 11.221], [7.491, 4.077, 1.693], [1.425, 9.498, 10.582], [10.343, 10.056, 9.722], [6.815, 2.37, 8.001], [11.185, 1.276, 5.534], [8.896, 7.569, 4.636], [9.851, 7.135, 2.227], [5.319, 4.11, 9.299], [2.354, 6.654, 2.387], [0.884, 7.545, 8.503], [3.621, 5.006, 11.051], [3.026, 8.031, 4.602], [1.53, 2.512, 7.45], [5.715, 8.46, 10.348], [3.556, 2.46, 0.299], [2.056, 11.113, 1.331], [5.897, 1.855, 10.414], [10.219, 5.623, 8.725], [0.304, 1.302, 2.714], [7.602, 1.569, 5.658], [5.185, 7.795, 1.888], [5.626, 8.79, 7.841], [4.441, 1.167, 3.587], [6.947, 6.225, 3.124], [7.902, 8.942, 6.631], [9.891, 3.006, 0.271], [10.896, 10.365, 1.143], [4.169, 10.451, 5.325], [6.979, 3.643, 4.183], [4.997, 1.618, 6.154], [7.648, 6.871, 9.359], [9.201, 5.682, 0.022], [4.491, 6.029, 3.723], [0.39, 1.198, 11.252], [0.277, 3.724, 4.613], [6.023, 5.995, 11.126], [5.264, 0.784, 1.414], [3.783, 0.049, 10.63], [6.791, 1.214, 3.138], [3.623, 9.041, 0.633]], "Si": [[6.489, 3.008, 9.425], [4.645, 1.295, 0.032], [9.372, 7.18, 0.724], [1.884, 8.027, 9.651], [10.439, 1.955, 10.498], [6.849, 7.36, 10.688], [6.473, 1.36, 6.77], [2.954, 6.539, 3.883], [11.012, 9.529, 11.055], [0.542, 0.455, 1.422], [11.077, 6.545, 7.725], [2.593, 3.63, 11.052], [9.754, 6.549, 3.734], [9.144, 10.968, 9.099], [4.9, 5.429, 10.107], [4.054, 0.805, 5.117], [4.205, 9.14, 4.397], [6.985, 9.692, 7.701], [0.71, 5.159, 5.133], [2.783, 10.32, 0.153], [7.674, 2.145, 4.153], [4.784, 8.162, 9.041], [7.585, 4.728, 3.156], [5.632, 7.088, 3.313], [1.335, 1.264, 6.428], [9.28, 8.479, 5.922]]}}, "structure_relaxed_by_dft": {"cubic_cell_side_angstrom": 11.264, "positions_angstrom": {"Al": [[8.722, 5.537, 9.507], [2.228, 5.917, 0.856], [10.653, 11.027, 6.434], [10.857, 2.22, 4.028], [8.551, 4.015, 0.408]], "B": [[5.484, 1.066, 2.726], [1.104, 2.8, 8.711], [4.309, 8.83, 1.792]], "O": [[1.548, 4.297, 0.796], [2.28, 5.427, 4.819], [1.006, 11.144, 7.173], [3.25, 8.701, 9.084], [11.218, 6.349, 4.325], [7.793, 10.011, 9.089], [2.055, 3.336, 9.554], [10.049, 7.541, 6.99], [2.537, 1.291, 5.374], [11.09, 2.542, 9.129], [9.17, 2.194, 3.676], [7.818, 3.912, 9.957], [9.1, 5.059, 3.589], [9.433, 0.109, 7.593], [5.626, 8.305, 4.405], [7.9, 7.863, 0.54], [1.943, 6.974, 10.81], [6.422, 11.109, 7.244], [10.19, 9.696, 5.47], [4.535, 6.538, 8.992], [9.149, 0.998, 10.07], [0.523, 5.505, 6.714], [4.045, 9.652, 2.847], [10.522, 7.987, 11.193], [7.466, 4.067, 1.688], [1.427, 9.484, 10.567], [10.345, 10.05, 9.703], [6.813, 2.379, 7.984], [11.166, 1.264, 5.524], [8.891, 7.542, 4.638], [9.85, 7.132, 2.224], [5.316, 4.105, 9.298], [2.364, 6.646, 2.386], [0.88, 7.532, 8.495], [3.606, 5.001, 11.041], [3.028, 8.016, 4.613], [1.5, 2.526, 7.436], [5.705, 8.459, 10.336], [3.548, 2.451, 0.281], [2.064, 11.106, 1.32], [5.897, 1.847, 10.399], [10.214, 5.608, 8.729], [0.306, 1.299, 2.712], [7.592, 1.544, 5.642], [5.197, 7.791, 1.879], [5.625, 8.768, 7.821], [4.426, 1.17, 3.581], [6.954, 6.221, 3.118], [7.891, 8.953, 6.6], [9.88, 3.0, 0.289], [10.889, 10.349, 1.141], [4.162, 10.449, 5.319], [6.974, 3.636, 4.187], [4.991, 1.622, 6.148], [7.641, 6.865, 9.355], [9.183, 5.674, 0.029], [4.501, 6.024, 3.723], [0.391, 1.193, 11.231], [0.278, 3.71, 4.619], [6.011, 5.994, 11.125], [5.237, 0.769, 1.405], [3.778, 0.045, 10.585], [6.773, 1.216, 3.127], [3.625, 9.035, 0.625]], "Si": [[6.488, 3.004, 9.415], [4.636, 1.283, 0.018], [9.363, 7.174, 0.722], [1.885, 8.016, 9.638], [10.419, 1.954, 10.492], [6.838, 7.358, 10.683], [6.467, 1.359, 6.764], [2.961, 6.528, 3.885], [11.006, 9.515, 11.037], [0.548, 0.453, 1.419], [11.058, 6.536, 7.724], [2.58, 3.623, 11.039], [9.749, 6.534, 3.723], [9.136, 10.953, 9.089], [4.89, 5.423, 10.103], [4.043, 0.814, 5.11], [4.2, 9.134, 4.396], [6.977, 9.679, 7.691], [0.718, 5.146, 5.131], [2.784, 10.309, 0.14], [7.662, 2.134, 4.141], [4.778, 8.154, 9.026], [7.573, 4.719, 3.15], [5.639, 7.085, 3.307], [1.324, 1.27, 6.427], [9.273, 8.468, 5.914]]}}, "run_times": ["melt and quench on the learned potential PET-MAD-S 1.6 (with VASP's single points, to correct its pressure), 6 runs (98 atoms): 6,218 to 6,600 s each on 4 vCPUs (AMD EPYC).", "r²SCAN+rVV10 relaxation in VASP, 6 runs (98 atoms): 244 to 621 s each on 16 vCPUs (AMD EPYC, Intel Xeon).", "r²SCAN response to a field in VASP, 4 runs (98 atoms): 1,003 to 1,718 s each on 16 vCPUs (AMD EPYC).", "r²SCAN response to a field in VASP (again, by damped steps, as the Born charges had missed their sum rule), 4 runs (98 atoms): 1,315 to 2,309 s each on 16 vCPUs (AMD EPYC).", "r²SCAN+rVV10 force constants in VASP, 4 runs (98 atoms): 610 to 1,010 s each on 16 vCPUs (AMD EPYC).", "r²SCAN+rVV10 elastic constants in VASP, 6 runs (98 atoms): 589 to 1,717 s each on 16 vCPUs (AMD EPYC, Intel Xeon).", "HSE06 levels in VASP, 4 runs (98 atoms): 133 to 169 s each on 16 vCPUs (AMD EPYC, Intel Xeon).", "r²SCAN optical spectrum in VASP, 4 runs (98 atoms): 427 to 1,000 s each on 16 vCPUs (AMD EPYC)."]}